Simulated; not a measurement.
{"formula": "Sr3ZnCoO6", "space_group": "P-1", "property": "refractive index and optical absorption", "method": {"name": "r²SCAN+U by independent particles, moved to HSE06's gap, without excitons, local fields, phonons or spin–orbit coupling", "program": "dft", "known_error": "We have no test on magnets, and in our tests on 54 other crystals with direct gaps over 1.2 eV, it missed the refractive index measured below the gap by 3% on average."}, "notes": ["In a magnet one shift for all transitions is crude, and those within an ion's own shell, which colour many such crystals, are missing.", "The onsets share the error of HSE06's gap. In our tests on 44 magnetic insulators of 3d metals, HSE06 missed the measured gap, mostly an edge of absorption, by 0.7 eV on average, and was usually too wide.", "The remaining notes are on the crystal's structure and ground state.", "The crystal's structure is within 0.1 Å of space group R-3c.", "In our tests on oxides, the gap in r²SCAN with a U missed measured ones by 0.5 eV on average, and was about as often too wide as too narrow.", "r²SCAN+U can choose the wrong magnetic order, or give one to a crystal that really has none."], "caution": "The crystal's structure or ground state is in some doubt; see the notes after the results.", "values": {"refractive_index_at_long_wavelengths": 2.13, "electronic_permittivity": 4.52, "refractive_index_at_589_nm": 2.24, "refractive_index_at_589_nm_by_polarisation": {"at 37° from c": 2.18, "at 49° from a": 2.2, "at 42° from b": 2.33}, "birefringence_at_long_wavelengths": 0.109, "birefringence_at_589_nm": 0.143, "abbe_number": 11, "onset_of_direct_absorption_at_1_per_μm_eV": 2.99, "onset_above_band_gap_eV": 0.13, "onset_of_direct_absorption_at_10_per_μm_eV": 3.48, "direct_absorption_at_589_nm_per_μm": 0, "efficiency_of_an_ideal_solar_cell_0.5_μm_thick_by_direct_absorption_percent": 4.7}, "structure": {"cell": {"a": 6.544, "b": 9.124, "c": 9.517, "alpha": 90.36, "beta": 90.13, "gamma": 94.01}, "sites": [["Sr", "2i", 0.1135, 0.0669, 0.3179], ["Sr", "2i", 0.1153, 0.5699, 0.8174], ["Sr", "2i", 0.248, 0.749, 0.136], ["Sr", "2i", 0.2511, 0.2508, 0.6349], ["Sr", "2i", 0.3847, 0.4297, 0.3171], ["Sr", "2i", 0.3862, 0.9331, 0.8178], ["Zn", "2i", 0.2523, 0.249, 0.9985], ["Zn", "2i", 0.2501, 0.7499, 0.502], ["Co", "1a", 0, 0, 0], ["Co", "1e", 0.5, 0.5, 0], ["Co", "1f", 0.5, 0, 0.5], ["Co", "1g", 0, 0.5, 0.5], ["O", "2i", 0.0369, 0.3158, 0.4058], ["O", "2i", 0.0394, 0.8203, 0.9058], ["O", "2i", 0.0874, 0.6151, 0.3427], ["O", "2i", 0.0931, 0.1201, 0.8427], ["O", "2i", 0.2247, 0.4766, 0.0626], ["O", "2i", 0.226, 0.9792, 0.564], ["O", "2i", 0.2736, 0.0199, 0.0651], ["O", "2i", 0.2746, 0.5219, 0.5639], ["O", "2i", 0.4109, 0.8825, 0.343], ["O", "2i", 0.4149, 0.3863, 0.8406], ["O", "2i", 0.4621, 0.1827, 0.4057], ["O", "2i", 0.4626, 0.6849, 0.9083]], "relaxed_in": "r²SCAN+U (U = 2.3 eV on Co)", "starting_structure": "a calculated one from the Alexandria database"}, "ground_state": {"method": "r²SCAN+U", "program": "dft", "energy_above_hull_meV_per_atom": 0, "magnetic_order": "ferrimagnetic", "kind_of_order_is_decided_in_this_method": false}, "notes_on_the_results": {"notes": ["Every transition is moved up by 1.19 eV, which makes the least direct gap 2.88 eV, as in HSE06. That is also its band gap, to within 0.02 eV.", "The transition across r²SCAN+U's least direct gap, at Γ, is forbidden or nearly so: its Kane energy 2|p|²/m is under 0.01 eV. The first transition at that point whose mean Kane energy is 1 eV or more lies 1.09 eV higher.", "Some polarisation reaches 1 per μm at 2.94 eV, and at 3.13 eV all of them do, a spread of 0.18 eV. The first polarisation lies at 41° from b and the last at 18° from c, 89° apart.", "Up to 10 eV, the mean ε₂, smoothed by 0.1 eV, has 6 peaks, of which the lowest in energy and the most prominent are 4.7 at 4.2 eV, 5.2 at 6.0 eV, 3.4 at 6.6 eV and 3.6 at 7.2 eV.", "Sunlight (AM1.5G) offers 2.7 mA/cm² above the band gap of 2.86 eV, of which a film 500 nm thick on a mirror, with no reflection at its front, absorbs 2.0. With only the radiative loss of a perfect absorber with that gap, a film's efficiency would be 4.7%.", "The remaining notes are on the crystal's structure and ground state.", "The magnetic order is undecided, since the lowest states are too close to rank with confidence. Its opposed Co moments are equal, as in an antiferromagnet, and it counts as ferrimagnetic only because no symmetry relates their sites."]}, "run_times": {"this_property": ["HSE06 single point with band energies (44 atoms, 18 k-points, bands at 8 k-points, spin-polarised): 3.0 min on 32 vCPUs (AMD EPYC).", "r²SCAN+U single point with independent-particle optics (44 atoms, 64 k-points, 395 bands, k·p interpolation between the k-points, spin-polarised): 5.0 min on 16 vCPUs (AMD EPYC).", "r²SCAN+U single point with independent-particle optics (44 atoms, 64 k-points, 1 k-point for the optics, 141 empty bands, spin-polarised): 6.2 min on 16 vCPUs (AMD EPYC).", "Together these used 4.6 vCPU-hours."]}}